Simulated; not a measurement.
{"formula": "Y2O3", "space_group": "Ia-3", "property": "the gap and the moments in a hybrid functional", "method": {"name": "a hybrid functional, starting from the crystal as relaxed in r²SCAN", "program": "dft", "settings": {"hybrid": "PBE0"}, "run_in": "PBE0", "as_run": ["The DFT code calculated the crystal as relaxed in r²SCAN, with no atom moved, in PBE0, which has 25% exact exchange at every range, with the rest of exchange and correlation from PBE."], "in_general": "Bands and any moments are made self-consistent in the hybrid from the ground state's magnetic order, with atoms held and without spin–orbit coupling. The less a crystal screens, the more exact exchange it needs. In our tests against 125 nonmagnetic solids' measured gaps, HSE06 was mostly nearer where PBE0 gave under 5 eV, which averaged 0.5 too wide. PBE0 was nearer above. Beyond 6.5 eV both fell short. The DFT code gives the levels and the moments, and our own scripts find the band edges among them."}, "notes": ["The DFT code calculated the crystal as relaxed in r²SCAN, with no atom moved, in PBE0, which has 25% exact exchange at every range, with the rest of exchange and correlation from PBE."], "structure": {"cell": {"a": 10.61}, "sites": [["Y", "8a", 0, 0, 0], ["Y", "24d", 0.2825, 0, 0.25], ["O", "48e", 0.0983, 0.1408, 0.6299]], "relaxed_in": "r²SCAN", "starting_structure": "a measured one from the Crystallography Open Database"}, "values": {"band_gap_by_PBE0_in_eV": 6.37}, "notes_on_the_results": {"notes": ["Band gap (PBE0): 6.37 eV, indirect, from a point near k = (0.53, 0, 0) to Γ. The least direct gap is 6.40 eV, at Γ. r²SCAN's own gap is 4.67 eV, and its least direct gap is 4.70 eV. Here k is in the reciprocal axes of the conventional cell."]}, "run_times": {"this_calculation": ["PBE0 single point with band energies (40 atoms, 2×2×2 k-mesh, bands at 2 k-points): 88 s on 16 vCPUs (AMD EPYC)."]}}